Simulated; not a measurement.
{"formula": "C35H27N3O2", "space_group": "C2", "property": "Bader charges", "method": {"name": "r²SCAN+rVV10, with Bader's analysis of the density", "program": "our DFT code", "known_error": "In our tests on over 100 crystals, our DFT code's and VASP's mean charges of an element differed by 0.01 e in the median, and by about 0.3 e at most, in perchlorates, where our DFT code's match a calculation with all the electrons."}, "notes": ["Sites are numbered by element in the order of the structure's list, and are given only where an element's atoms differ by 0.05 e or more.", "A Bader charge is not an oxidation state: in a salt it's usually smaller, and in an alloy it also counts how the atoms share the space.", "Our own script averages the atoms' charges, and gives any maximum of the density on a bond between two like atoms of a non-metal or metalloid to those atoms.", "The remaining notes are on the crystal's structure and ground state.", "In a crystal of molecules, the gap in r²SCAN+rVV10 was typically 35 to 45% narrower than by G₀W₀ in our tests."], "values": {"mean_charges_e": {"C": 0.12, "H": 0.06, "O": -1.13, "N": -1.21}, "charges_of_unlike_sites_e": {"C1": -0.02, "C2": 0.59, "C3": -0.03, "C4": 1.29, "C5": 0.34, "C6": 0.45, "C7": -0.05, "C8": -0.03, "C9": -0.06, "C10": -0.06, "C11": -0.04, "C12": -0.05, "C13": -0.04, "C14": -0.05, "C15": -0.04, "C16": -0.05, "C17": -0.05, "C18": -0.04, "H1": 0.14, "H2": 0.11, "H3": 0.04, "H4": 0.06, "H5": 0.04, "H6": 0.05, "H7": 0.06, "H8": 0.06, "H9": 0.09, "H10": 0.06, "H11": 0.05, "H12": 0.06, "H13": 0.06, "H14": 0.06, "N1": -1.25, "N2": -1.19}, "mean_basin_volumes_Å3": {"C": 10.5, "H": 6.6, "O": 13.2, "N": 15.7}}, "structure": {"cell": {"a": 19.157, "b": 6.472, "c": 13.752, "beta": 130.62}, "sites": [["C", "2a", 0, 0, 0], ["C", "4c", 0.0041, 0.6743, 0.921], ["C", "4c", 0.0059, 0.8902, 0.919], ["C", "4c", -0.0034, 0.5553, 0.1708], ["C", "4c", 0.0057, 0.3172, 0.2931], ["C", "4c", 0.016, 0.5359, 0.3491], ["C", "4c", 0.0767, 0.0404, 0.6867], ["C", "4c", 0.0808, 0.2076, 0.754], ["C", "4c", 0.1129, 0.5858, 0.4685], ["C", "4c", 0.1584, 0.4536, 0.5741], ["C", "4c", 0.157, 0.9458, 0.7272], ["C", "4c", 0.1588, 0.7588, 0.4742], ["C", "4c", 0.1664, 0.2792, 0.8624], ["C", "4c", 0.2053, 0.1649, 0.3122], ["C", "4c", 0.2491, 0.4925, 0.6828], ["C", "4c", 0.2422, 0.0184, 0.8352], ["C", "4c", 0.2466, 0.1857, 0.9028], ["C", "4c", 0.2492, 0.7982, 0.5836], ["H", "2a", 0, 0.1679, 0], ["H", "4c", 0.0111, 0.9702, 0.8549], ["H", "4c", 0.01, -0.0169, 0.6028], ["H", "4c", 0.0333, 0.5594, 0.6366], ["H", "4c", 0.0653, 0.2214, 0.365], ["H", "4c", 0.1239, 0.3177, 0.5717], ["H", "4c", 0.1245, 0.8611, 0.3925], ["H", "4c", 0.1534, 0.815, 0.6749], ["H", "4c", 0.1346, 0.1969, 0.2282], ["H", "4c", 0.1706, 0.4086, 0.916], ["H", "4c", 0.1876, 0.7448, 0.0127], ["H", "4c", 0.1952, 0.4442, 0.1333], ["H", "4c", 0.2162, 0.4339, 0.4132], ["H", "4c", 0.2162, 0.8877, 0.2364], ["O", "4c", 0.0108, 0.6712, 0.7537], ["N", "2a", 0, 0.5665, 0], ["N", "4c", 0.006, 0.3606, 0.1885]], "relaxed_in": "r²SCAN+rVV10", "starting_structure": "a measured one from the Crystallography Open Database"}, "ground_state": {"method": "r²SCAN+rVV10", "program": "our DFT code", "energy_above_hull_meV_per_atom": 208, "magnetic_order": "none"}, "notes_on_the_results": {"notes": ["The basins leave out 4% of the cell, where the density is under 0.001 electrons per bohr³.", "The remaining notes are on the crystal's structure and ground state.", "Its volume ends 7% smaller than in the measured structure from which it began. The calculation leaves out thermal and zero-point expansion."]}, "run_times": {"this_property": ["Our DFT code, r²SCAN+rVV10 single point with Bader charges (67 atoms, 72 k-points): 61 s on 16 vCPUs (AMD EPYC)."]}}